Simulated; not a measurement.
{"formula": "Sc3PdGa2", "space_group": "P4/mmm", "property": "relaxed structure and formation energy", "method": {"name": "r²SCAN", "program": "dft", "known_error": "On alloys and other crystals with few anions or none in our tests, it missed measured formation enthalpies by 0.05 eV per atom and volumes by 1.5% on average. Its competing phases and elements may have used any of our builds. Put on one zero, their energies agreed within 0.13 meV per atom in nine of ten, but about one magnetic run in fifty ended in another state."}, "notes": ["A learned potential took the relaxation's first steps, and DFT finished it. No distortion of lower symmetry was looked for, except any that an order of spins or orbitals brings, so the crystal may be unstable against one.", "The hull is built from a list of measured and predicted phases of these elements, in the same method. Most of those were relaxed by a learned potential and then loosely by DFT, which in a few left the potential's cell as it was.", "In our tests the cohesive energies of 22 transition metals missed by 0.4 eV per atom on average, and a compound carries its elements' errors in proportion.", "The states at the Fermi level are averaged over about 0.1 eV.", "A label such as Sc1 counts that element's sites, in the structure's order.", "The formation energy is relative to hcp Sc (ferromagnetic in r²SCAN, unlike the real metal; the moments lower that metal by about 40 meV per Sc atom), fcc Pd (ferromagnetic in r²SCAN, unlike the real metal; the moments lower that metal by about 10 meV per Pd atom) and α-Ga.", "Our list of phases has no other structure of this formula, so none was compared."], "structure": {"cell": {"a": 3.336, "c": 9.921}, "sites": [["Sc", "1a", 0, 0, 0], ["Sc", "2g", 0, 0, 0.3377], ["Pd", "1d", 0.5, 0.5, 0.5], ["Ga", "2h", 0.5, 0.5, 0.1695]], "relaxed_in": "r²SCAN", "before_relaxation": {"source": "a calculated one from the Alexandria database", "space_group": "P4/mmm", "cell": {"a": 3.364, "c": 9.895}, "sites": [["Sc", "1a", 0, 0, 0], ["Sc", "2g", 0, 0, 0.3373], ["Pd", "1d", 0.5, 0.5, 0.5], ["Ga", "2h", 0.5, 0.5, 0.1693]]}}, "values": {"formation_energy_eV_per_atom": -0.742, "energy_above_hull_meV_per_atom": 16, "cohesive_energy_eV_per_atom": 4.39, "band_gap_eV": 0.0, "states_at_fermi_level_per_eV_per_atom": 0.37, "unenhanced_sommerfeld_coefficient_mJ_per_K2_per_mol_of_atoms": 0.88, "density_g_per_cm3": 5.72, "volume_Å3_per_atom": 18.41, "magnetic_order": "none", "dimensions_of_bonding": 3, "is_polar": false, "nearest_neighbours_Å": {"Sc–Pd": 2.86, "Sc–Ga": 2.89}, "neighbours": {"Sc1": "8 Ga at 2.90 Å and 6 Sc (4 at 3.34 and 2 at 3.35 Å)", "Sc2": "4 Pd at 2.86 Å, 4 Ga at 2.89 Å and 6 Sc (1 at 3.22, 4 at 3.34 and 1 at 3.35 Å)", "Pd": "8 Sc at 2.86 Å, 2 Ga at 3.28 Å and 4 Pd at 3.34 Å", "Ga": "8 Sc (4 at 2.89 and 4 at 2.90 Å), 1 Pd at 3.28 Å and 5 Ga (4 at 3.34 and 1 at 3.36 Å)"}, "lowest_mixture_of_other_formulas": [{"formula": "ScGa", "space_group": "Cmcm", "share_of_atoms": 0.556, "formation_energy_eV_per_atom": -0.683, "structure_is_from": "the Materials Project"}, {"formula": "Sc4Pd3Ga", "space_group": "R-3m", "share_of_atoms": 0.444, "formation_energy_eV_per_atom": -0.851, "structure_is_from": "Alexandria"}], "energy_above_that_mixture_meV_per_atom": 16}, "notes_on_the_results": {"notes": ["The relaxed crystal is itself among the listed phases, one from Alexandria.", "No lower state came from starting with parallel or opposed spins."]}, "run_times": {"relaxation_and_ground_state": ["The learned potential PET-MAD, first guess at the structure, which DFT may not use (6 atoms): 13 s on 4 vCPUs (AMD EPYC).", "r²SCAN single point, 10 runs: from 8 s (6 atoms, 288 k-points, light settings) to 31 s (12 atoms, 144 k-points, spin-polarised, light settings) on 4 vCPUs (Intel Xeon), summing to 2.9 min.", "r²SCAN relaxation (6 atoms, 384 k-points, 6 steps): 25 s on 4 vCPUs (Intel Xeon).", "r²SCAN single point with band energies (6 atoms, 392 k-points, bands at 205 k-points): 23 s on 4 vCPUs (Intel Xeon).", "Together these used 16 vCPU-minutes."]}}